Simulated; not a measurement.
{"formula": "CaBi2", "space_group": "Cmcm", "property": "optical response and colour of a metal", "method": {"name": "r²SCAN+rVV10", "program": "dft", "known_error": "In our tests on 21 metals, its reflectance near 633 nm missed the measured one by 4 percentage points in the median, but by 19 to 28 in copper, TiN and AuAl₂, and in an earlier test by 38 in VN."}, "notes": ["The spectrum is that of independent particles, without local fields or spin–orbit coupling. The free electrons' damping isn't calculated, but taken as 0.1 eV. The transitions between bands are smeared by 0.1 eV, and their lifetimes, which would smooth peaks and dips, are left out.", "A reflectance is a flat surface's at normal incidence, and the colour is that of its mirror reflection in daylight. They and ε are means over polarisations. The film is free-standing and has that mean ε, and the sunlight is AM1.5G. The sphere is far smaller than the wavelength, and a value for a range is a mean over photon energy. The dip is the lowest clear local minimum from 390 to 750 nm, and its place is only rough.", "The lowest plasmon is taken as the first energy at which ε₁ rises through zero with an ε₂ under 2, or under 5 if that zero is sharp. The strongest peak of energy loss can lie far higher. Over 8 eV ε₁ often grazes zero, so the plasmon can be many eV wide, and another zero could have counted. Its energy hasn't been tested against measurement."], "structure": {"cell": {"a": 4.733, "b": 17.195, "c": 4.504}, "sites": [["Ca", "4c", 0, 0.1003, 0.25], ["Bi", "4c", 0, 0.4359, 0.25], ["Bi", "4c", 0, 0.7418, 0.25]], "relaxed_in": "r²SCAN+rVV10", "starting_structure": "a measured one from the Crystallography Open Database"}, "values": {"unscreened_plasma_energy_of_free_electrons_eV": 5.04, "least_unscreened_plasma_energy_over_polarisations_eV": 1.8, "polarisation_of_plasmon_and_onset": "along c", "lowest_plasmon_eV": 12.81, "interband_onset_eV": null, "reflectance_percent": {"450 nm": 56, "550 nm": 56, "633 nm": 61, "650 nm": 63}, "permittivity_at_633_nm": {"ε1": -5.2, "ε2": 18}, "dip_in_reflectance": {"wavelength_nm": 500, "reflectance_percent": 52}, "interband_ε2": {"0.5 eV": 42, "0.75 eV": 37, "1 eV": 33, "1.25 eV": 26, "1.5 eV": 23, "2 eV": 18, "3 eV": 11, "5 eV": 5.2}, "plasmonic_quality_−ε1/ε2_at_633_nm": 0.29, "colour_CIELAB": {"L*": 80, "a*": 5, "b*": 1, "C*": 5}, "sunlight_absorbed_by_an_opaque_piece_percent": 35, "daylight_through_a_10_nm_film_percent": 26, "width_of_hyperbolic_range_eV": 0.47, "absorption_of_a_small_sphere_in_water_um2_per_um3": {"400 to 700 nm": 18, "700 to 1350 nm": 4.4}, "mean_interband_ε2_from_800_to_2500_nm": 32}, "ground_state": {"method": "r²SCAN+rVV10", "program": "dft", "energy_above_hull_meV_per_atom": 0, "magnetic_order": "none"}, "notes_on_the_results": {"notes": ["The DFT code found the electrons' ground state again for the spectrum, with its own PAW datasets, at the structure that an earlier build had relaxed. The spectrum's ε₁ includes, at each photon energy, the part from the empty bands above those that are summed, and from the atoms' cores where their datasets allow that.", "The free electrons' plasma energy is 5.04 eV (5.9 along a, 1.8 along b and 6.2 along c). The plasmon is given for light polarised along c, where the crystal conducts best. With the transitions between bands, the lowest plasmon lies at 12.81 eV, where that polarisation's ε₁ rises through zero and ε₂, with the free electrons' part, is 0.61.", "For light polarised along c, the ε₂ of the transitions between bands is already over 1 at 0.3 eV, the lowest energy that is looked at, so no onset is given. A clear window, in which it stays under 1 just above the plasmon, is looked for only where the plasmon lies under 5 eV.", "At 633 nm, by axis, ε is −5.0 + 8.4i along a, 1.4 + 31i along b and −12 + 15i along c. Depending on the polarisation, it reflects 55% along a, 60% along b and 69% along c, a contrast of 14 points.", "The absorption of a small sphere of it in water has no strong, clear peak between 0.5 and 5 eV, but rises to 102 μm² per μm³ by 5 eV. The sphere's plasmon needs ε₁ near −3.5 and a small ε₂.", "From 0.33 eV to 0.80 eV the crystal is hyperbolic: ε₁ is negative for one polarisation and positive for another, and in both larger in size than ε₂. The loss matters least at 0.45 eV, where ε is −145 + 72i along a, 37 + 25i along b and −206 + 118i along c. Its lower end is set by the positive ε₁, where ε is 24 + 26i along b. Its upper end is set by the positive ε₁, where ε is 39 + 39i along b.", "ε₁ only grazes zero at the plasmon of 12.81 eV, so a small change in ε₁ would remove that crossing. At energies just above the plasmon it stays under 0.04, and it turns negative again at 13.29 eV. Its widest positive stretch after that is from 13.87 eV to the spectrum's end, at 21.33 eV.", "The remaining notes are on the crystal's structure and ground state.", "An estimate puts this formula's other structure higher. It rests on a stored DFT result in the DFT code's r²SCAN, shifted by a fit to the scale of the DFT code's r²SCAN+rVV10. Only the shift depends on a structure that a learned potential relaxed."]}, "run_times": {"this_property": ["r²SCAN+rVV10 single point with independent-particle optics (6 atoms, 336 k-points, 62 empty bands, k·p interpolation between 168 of the k-points): 56 s on 16 vCPUs (Intel Xeon)."]}}